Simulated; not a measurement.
{"formula": "ZrTi5Co4", "space_group": "P4/mmm", "property": "magnetic ground state among collinear orders", "method": {"name": "r²SCAN", "program": "dft", "known_error": "On metals of V to Ni other than oxides and halides in our tests, it told rightly whether a magnet has a net moment or is an antiferromagnet in 82 of 96, made strong magnets' net moments 14% too large on average, and gave moments to 13 of 22 that have no magnetic order. Its competing phases and elements may have used any of our builds. Put on one zero, their energies agreed within 0.13 meV per atom in nine of ten, but about one magnetic run in fifty ended in another state."}, "notes": ["The moments are spins alone, and a site's is that within a sphere whose radius is about 0.4 of its atom's shortest bond.", "A label such as Ti1 counts that element's sites, in the structure's order.", "The polarisation is averaged over about 0.1 eV.", "Moments that are too large can reverse the polarisation's sign, as they do in iron.", "r²SCAN puts the magnetic metals Cr, Fe and Co too low in energy beside many of their compounds, so one that has been made can seem unstable, most of all where that element is among its competing phases.", "In our tests r²SCAN made most magnetic metals' net moments too large, a few by over half. A weak moment can be several times too large, and even a large one may not be real."], "caution": "Some of these results are doubtful; see the notes after them.", "values": {"magnetic_order": "ferromagnetic", "kind_of_order_is_decided_in_this_method": false, "net_moment_μB_per_formula_unit": 3.51, "magnetisation_T": 0.28, "site_moments_μB": {"Zr": -0.06, "Ti1": -0.3, "Ti2": -0.06, "Ti3": -0.31, "Co1": 1.38, "Co2": 1.42}, "spin_polarisation_at_fermi_level_percent": 41, "list_of_orders": [{"order": "parallel spins", "energy_meV_per_magnetic_atom": 0}, {"order": "spins opposed in none of the Co1–Co2 pairs at 2.97 Å, none of the Co2–Co2 pairs at 2.97 Å and all of the Co1–Co1 pairs at 7.28 Å", "energy_meV_per_magnetic_atom": 1.6}, {"order": "spins opposed in none of the Co1–Co2 pairs at 2.97 Å, all of the Co2–Co2 pairs at 2.97 Å and none of the Co1–Co1 pairs at 7.28 Å", "energy_meV_per_magnetic_atom": 19.2}, {"order": "spins opposed in all of the Co1–Co2 pairs at 2.97 Å, none of the Co2–Co2 pairs at 2.97 Å and none of the Co1–Co1 pairs at 7.28 Å", "energy_meV_per_magnetic_atom": 39}]}, "structure": {"cell": {"a": 3.006, "c": 16.189}, "sites": [["Zr", "1a", 0, 0, 0], ["Ti", "1d", 0.5, 0.5, 0.5], ["Ti", "2h", 0.5, 0.5, 0.1326], ["Ti", "2h", 0.5, 0.5, 0.3162], ["Co", "2g", 0, 0, 0.2249], ["Co", "2g", 0, 0, 0.4081]], "relaxed_in": "r²SCAN", "starting_structure": "a calculated one from the Alexandria database"}, "ground_state": {"method": "r²SCAN", "program": "dft", "energy_above_hull_meV_per_atom": 28}, "notes_on_the_results": {"notes": ["By their coarse meshes of k-points, the list's energies can be several meV off.", "The magnetic order is undecided, since the lowest states are too close to rank with confidence. One of them has opposed spins and no net moment, and the values are for another. The opposed moments on Ti are too small to count in the order's name, and over 0.5 μB they would make it ferrimagnetic.", "This is the lowest state found from 29 collinear starts. The list's distances and energies, per Co, are from rougher runs with fewer k-points, on the structure relaxed from parallel spins. With the two compared states relaxed and with the full k-points, the best other state lies 2.2 meV per Co higher. The list leaves out further states, from +19.3 up."]}}